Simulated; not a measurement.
{"formula": "V3PdN", "space_group": "Cmcm", "property": "plasma frequency and Fermi velocity", "method": {"name": "r²SCAN", "program": "The DFT code and BoltzTraP2 26.3.1", "known_error": "In our tests on 28 metals, its plasma frequencies missed the measured ones by 13% in the median and were mostly too high, most of all in the magnets Fe and FeSn, at 1.7 and 2.6 times the measured."}, "notes": ["BoltzTraP2 interpolated the bands from 1859 irreducible k-points. The sums over the Fermi surface are at 300 K, without spin–orbit coupling, averaged over magnetic domains. The plasma frequency is Drude's, unscreened. All electrons are taken to have one mean free path λ, which isn't calculated. Correlations that make electrons heavier are left out.", "These are the figures of the magnetic order that is given, and can change much with that order.", "The remaining notes are on the crystal's structure and ground state.", "r²SCAN can give a metal moments that are too large, or that the real one lacks, and can choose the wrong order."], "caution": "The crystal's structure or ground state is in some doubt; see the notes after the results.", "values": {"plasma_frequency_eV": 1.77, "rms_fermi_velocity_1e5_m_per_s": 1.5, "resistivity_times_mean_free_path_1e-16_ohm_m2": 26.0, "lowest_plasma_frequency_eV": 1.44, "highest_plasma_frequency_eV": 2.12, "resistivity_times_mean_free_path_along_best_axis_1e-16_ohm_m2": 19.3, "resistivity_times_mean_free_path_along_worst_axis_1e-16_ohm_m2": 36.1}, "structure": {"cell": {"a": 2.821, "b": 10.401, "c": 8.234}, "sites": [["V", "4c", 0, 0.0231, 0.25], ["V", "8f", 0, 0.3733, 0.0282], ["Pd", "4c", 0, 0.7498, 0.25], ["N", "4a", 0, 0, 0]], "relaxed_in": "r²SCAN", "starting_structure": "a calculated one from the Alexandria database"}, "ground_state": {"method": "r²SCAN", "program": "dft", "energy_above_hull_meV_per_atom": 100, "magnetic_order": "antiferromagnetic"}, "notes_on_the_results": {"notes": ["The plasma frequency is 2.12 eV along a, 1.68 along c and 1.44 along b, with a root mean square of 1.77. On their own k-mesh, these sums have 0.64 states per eV and atom at the Fermi level.", "The resistivity times λ is 19.3 × 10⁻¹⁶ Ω m² along a, 27.7 along c and 36.1 along b, with a harmonic mean of 26.0.", "The remaining notes are on the crystal's structure and ground state.", "In its magnetic order, a distortion strains the crystal by up to 0.4% and shifts atoms by up to 0.02 Å, which is averaged out in the structure that is given."]}, "run_times": {"this_property": ["r²SCAN single point with band energies, 12 runs (20 atoms, 400 k-points, spin-polarised): from 76 s (bands at 100 k-points) to 5.7 min (bands at 320 k-points) on 16 vCPUs (Intel Xeon), summing to 34 min.", "BoltzTraP2, band interpolation and Boltzmann transport, 4 runs (20 atoms, 26 bands): from 5 s (273 irreducible k-points) to 20 s (1,859 irreducible k-points) on 4 vCPUs (Intel Xeon), summing to 39 s.", "Together these used 9.2 vCPU-hours."]}}